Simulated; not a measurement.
{"formula": "C36H16N4O2", "space_group": "P-1", "property": "refractive index and optical absorption", "method": {"name": "r²SCAN+rVV10 by independent particles, moved to HSE06's gap, without excitons, local fields, phonons or spin–orbit coupling", "program": "dft", "known_error": "In our tests on three crystals of molecules or rare-gas atoms the refractive index was 6 to 9% too high, partly because their relaxed cells are denser than the measured ones."}, "notes": ["Local fields, which are strong in a molecule or a molecular ion, would lower the index most along its bonds, and can halve the birefringence, though they hardly changed a carbonate's.", "The onsets rest on HSE06's gap, which is too narrow in such crystals, and leave out excitons, which lower a real edge and so take back much of that error, or reverse it. In our two tests, that gap lay 0.3 and 0.4 eV above the measured edge of absorption.", "Coordinates of k are in the reciprocal axes of the conventional cell."], "caution": "The crystal's structure or ground state is in some doubt; see the notes after the results.", "structure": {"cell": {"a": 4.674, "b": 8.265, "c": 14.442, "alpha": 89.59, "beta": 88.86, "gamma": 74.79}, "sites": [["C", "2i", 0.0199, 0.029, 0.215], ["C", "2i", 0.0391, 0.766, 0.134], ["C", "2i", 0.1047, 0.1771, 0.2196], ["C", "2i", 0.1237, 0.9178, 0.1402], ["C", "2i", 0.1358, 0.6601, 0.0595], ["C", "2i", 0.1498, 0.2734, 0.7949], ["C", "2i", 0.1812, 0.0069, 0.7126], ["C", "2i", 0.2474, 0.7164, 0.4519], ["C", "2i", 0.2632, 0.5598, 0.4124], ["C", "2i", 0.2915, 0.2165, 0.1521], ["C", "2i", 0.3128, 0.7012, 0.9899], ["C", "2i", 0.3129, 0.9582, 0.0703], ["C", "2i", 0.408, 0.8475, 0.994], ["C", "2i", 0.3996, 0.1104, 0.0774], ["C", "2i", 0.4011, 0.8246, 0.4135], ["C", "2i", 0.4199, 0.3861, 0.708], ["C", "2i", 0.4295, 0.506, 0.3327], ["C", "2i", 0.4329, 0.2301, 0.6664], ["H", "2i", 0.0225, 0.2626, 0.2765], ["H", "2i", 0.0672, 0.545, 0.0568], ["H", "2i", 0.1182, 0.7542, 0.5149], ["H", "2i", 0.1475, 0.4768, 0.4455], ["H", "2i", 0.3502, 0.3341, 0.1585], ["H", "2i", 0.3721, 0.6172, 0.9314], ["H", "2i", 0.3899, 0.9449, 0.4442], ["H", "2i", 0.4489, 0.3825, 0.3045], ["O", "2i", 0.2824, 0.9146, 0.6479], ["N", "2i", 0.2542, 0.1592, 0.7234], ["N", "2i", 0.2457, 0.4086, 0.7876]], "relaxed_in": "r²SCAN+rVV10", "starting_structure": "a measured one from the Crystallography Open Database"}, "values": {"refractive_index_at_long_wavelengths": 2.42, "electronic_permittivity": 6.43, "refractive_index_at_589_nm": 1.36, "refractive_index_at_589_nm_by_polarisation": {"at 42° from c": 0.05, "at 41° from a": 1.55, "at 26° from b": 2.47}, "birefringence_at_long_wavelengths": 1.823, "birefringence_at_589_nm": 2.419, "abbe_number": null, "onset_of_direct_absorption_at_1_per_μm_eV": 1.17, "onset_above_band_gap_eV": 0.01, "onset_of_direct_absorption_at_10_per_μm_eV": 1.34, "direct_absorption_at_589_nm_per_μm": null, "efficiency_of_an_ideal_solar_cell_0.5_μm_thick_by_direct_absorption_percent": 32.3}, "ground_state": {"method": "r²SCAN+rVV10", "program": "dft", "energy_above_hull_meV_per_atom": 182, "magnetic_order": "none"}, "notes_on_the_results": {"notes": ["Every transition is moved up by 0.35 eV, which makes the least direct gap 1.17 eV, as in HSE06. That is also its band gap, to within 0.02 eV.", "The transition across r²SCAN+rVV10's least direct gap, at the zone-boundary point k = (0.5, 0, 0), is weak: its Kane energy 2|p|²/m is 0.87 eV, as a mean over polarisations. The first transition at that point whose mean Kane energy is 1 eV or more lies 2.15 eV higher.", "Some polarisation reaches 1 per μm at 1.17 eV, and at 2.99 eV all of them do, a spread of 1.82 eV. The first polarisation lies at 38° from a and the last at 41° from c, 86° apart. In between, the strongest absorption falls back to 0.94 per μm, at 2.76 eV.", "Up to 8 eV, the mean ε₂, smoothed by 0.1 eV, has 6 peaks, of which the lowest in energy and the most prominent are 7.4 at 1.4 eV, 7.3 at 1.8 eV, 4.5 at 3.6 eV and 4.2 at 5.6 eV.", "Light of 589 nm lies above the direct gap, so the index there is the real part of a complex one, which we haven't tested and which can change fast with the wavelength. The mean index doesn't rise from 656 nm to 486, where it is 2.29 and 1.85, so it has no Abbe number.", "The mean indices, the absorption, its onsets and the efficiency are from n and k averaged over the three principal polarisations, whose permittivities are the eigenvalues of the complex tensor. The electronic permittivity is the mean of those eigenvalues in the static limit, and so needn't be the mean index squared. At 589 nm the three polarisations have indices of 0.05, 1.55 and 2.47, and coefficients 4πk/λ of 57, 0.76 and 0.46 per μm. The onsets that are given for single polarisations are for linear ones, which needn't be these. Where the polarisations differ much, a real film or powder can be far from their mean, depending on its grains' size and orientation. For the first polarisation, ε₁ is negative, and a flat face would reflect 98% of the light, so the coefficient says how fast light dies away inside the crystal, and not how much of a beam is absorbed. No mean absorption is given at that wavelength, since at least one polarisation both absorbs and has a negative ε₁, with a reflectance of over 90%, so its coefficient is no fair measure of its absorption. Strong transitions at lower photon energies push at least one polarisation's ε₁ near or below zero there. Local fields and those transitions' lifetimes would move and weaken that resonance, so the values at this wavelength are only rough.", "Sunlight (AM1.5G) offers 41.8 mA/cm² above the band gap of 1.16 eV, of which a film 500 nm thick on a mirror, with no reflection at its front, absorbs 40.3. With only the radiative loss of a perfect absorber with that gap, a film's efficiency would be 32.3%.", "The remaining notes are on the crystal's structure and ground state.", "In our tests on crystals of molecules, so narrow a gap in r²SCAN+rVV10 was typically 25 to 40% narrower than HSE06's, which may itself be too narrow."]}, "run_times": {"this_property": ["HSE06 single point with band energies (58 atoms, 30 k-points, bands at 7 k-points): 47 s on 32 vCPUs (Intel Xeon).", "r²SCAN+rVV10 single point with independent-particle optics (58 atoms, 80 k-points, 231 bands, k·p interpolation between the k-points): 1.8 min on 16 vCPUs (Intel Xeon).", "r²SCAN+rVV10 single point with independent-particle optics (58 atoms, 80 k-points, 1 k-point for the optics, 69 empty bands): 34 s on 16 vCPUs (AMD EPYC).", "Together these used 62 vCPU-minutes."]}}